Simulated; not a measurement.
{"formula": "YSb", "space_group": "Pm-3m", "property": "band gap", "method": {"name": "HSE06, without phonons or spin–orbit coupling", "program": "dft", "known_error": "In our tests HSE06 closed several narrow gaps, of up to 0.3 eV, and an optical one of 0.75 eV. A zero can also be false where the real crystal has a lower symmetry."}, "values": {"band_gap_eV": 0.0, "band_gap_with_spin_orbit_eV": null}, "structure": {"cell": {"a": 3.785}, "sites": [["Y", "1a", 0, 0, 0], ["Sb", "1b", 0.5, 0.5, 0.5]], "relaxed_in": "r²SCAN+rVV10", "starting_structure": "a calculated one from the Open Quantum Materials Database"}, "ground_state": {"method": "r²SCAN+rVV10", "program": "dft", "energy_above_hull_meV_per_atom": 438, "band_gap_eV": 0.0, "band_gap_with_spin_orbit_eV": 0.0, "magnetic_order": "none"}, "notes_on_the_results": {"notes": ["HSE06 with spin–orbit coupling wasn't run, since so plain a metal would have no gap with it either.", "The remaining notes are on the crystal's structure and ground state.", "The crystal lies 438 meV per atom above another structure of this formula, a measured one (COD 1539216) in space group Fm-3m."]}, "run_times": {"this_property": ["HSE06 single point with band energies (2 atoms, 256 k-points, bands at 7 k-points): 24 s on 16 vCPUs (Intel Xeon)."]}}